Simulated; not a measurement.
{"formula": "MgCdSe2", "space_group": "P3m1", "property": "point defect", "of": {"defect": "In on Cd's site"}, "method": {"name": "r²SCAN+rVV10 supercell at one k-point, searched from several starting structures in PBEsol, corrected for its size, and set against HSE06's band edges", "program": "VASP 6.6.1, with our DFT code for the band edges and the permittivity, and pydefect 0.10.1 for the correction"}, "notes": ["Charges from +1 to −1 were calculated, in a supercell of 48 atoms whose images lie 11.0 Å apart. There, at one mean-value k-point, away from Γ, VASP relaxed eleven defect structures with PBEsol, and then, with r²SCAN+rVV10, the best at each charge that the defect held. A relaxation stops, often at its first step in the second functional, once it is predicted to gain under 4 meV more in the first or 8 meV in the second, and that gain is counted. One that runs out of steps may have up to 50 meV left. The size correction (after Kumagai and Oba) uses a static permittivity of 7.8 to 8.2 by axis.", "Only the nearest neighbours are listed, so longer bonds may be left out.", "The remaining notes are on the crystal's structure and ground state.", "The gap in r²SCAN+rVV10 is typically 20 to 30% too narrow, by our tests."], "caution": "Some of these results are doubtful; see the notes after them.", "values": {"host_band_gap_eV": 2.36, "stable_charges": [1, 0], "further_charges_may_be_stable": true, "transition_levels": [{"charges": "+1/0", "above_valence_band_eV": null, "below_conduction_band_eV": null}], "formation_energy_with_fermi_level_at_valence_band_top_eV": {"+1": -1.43, "0": null, "-1": 3.62}, "formation_energy_with_fermi_level_in_mid_gap_eV": -0.25, "growth_for_these_energies": {"favours_the_defect": "most", "chemical_potentials_from_elements_at_0_K_eV": {"In": -0.38, "Cd": -0.53}, "in_equilibrium_with": ["the phases into which the crystal would decompose, in its place", "solid CdSe from the Materials Project", "solid InSe from the Materials Project"]}, "unpaired_electrons": {"+1": 0, "0": 1}}, "structure": {"cell": {"a": 4.262, "c": 6.922}, "sites": [["Mg", "1a", 0, 0, 0], ["Cd", "1b", "1/3", "2/3", 0.4932], ["Se", "1a", 0, 0, 0.6285], ["Se", "1b", "1/3", "2/3", 0.1111]], "relaxed_in": "r²SCAN+rVV10", "starting_structure": "a calculated one from the Open Quantum Materials Database"}, "ground_state": {"method": "r²SCAN+rVV10", "program": "our DFT code", "energy_above_hull_meV_per_atom": 13, "magnetic_order": "none"}, "notes_on_the_results": {"notes": ["Aligned by the mean electrostatic potential, HSE06's valence-band top lies 0.30 eV below r²SCAN+rVV10's, and its conduction-band bottom 0.18 eV above r²SCAN+rVV10's, whose gap is 1.88 eV with the supercell's settings. Unless it is said below, a deep level stays put while those edges move, so its depth changes by that edge's shift.", "It isn't known whether the defect can turn negative.", "At a charge of +1, it has 4 Se at 2.57 to 2.60 Å, where Cd had 4 Se at 2.64 Å. At a charge of 0 the defect has the localised electron. 36% of its orbital is on one In, with 49% in all on four Se nearby. The In's 4 bonds to Se, of 2.57 to 2.60 Å, lengthen by between 0.17 and 0.20 Å.", "At a charge of −1 it or the atoms near it can rearrange, but the best such structure that was found misses being stable by 0.47 eV where it comes nearest: it has 4 Se at 2.90 to 3.04 Å, where Cd had 4 Se at 2.64 Å, and lies 0.7 Å off the site.", "These energies put the crystal 13 meV per atom above its competing phases of other formulas, which is within the functional's error, so it is taken as level with them, which narrows the chemical potentials' range or fixes them.", "These further numbers aren't settled. The distortion that traps the electron costs 0.60 eV, so that its light would peak at 1.62 eV.", "At a charge of 0 the electron is loosely trapped. In our tests such ones came out up to 1.1 eV deeper than in HSE06, so that charge's energy and levels aren't settled.", "These numbers aren't settled, and are only for information. With the Fermi level at the valence-band top, the formation energy came out at 0.79 eV at a charge of 0. A localised carrier's energy is from an orbital of the distorted cell without it, and moves with its band edge from r²SCAN to HSE06. Counted from the valence-band top, the runs put the level (+1/0) at 2.22 eV.", "With the Fermi level less than 1.43 eV above the valence-band top its energy is below zero, so it would form until it had pushed the Fermi level back."], "on_the_method": {"known_error": "Twenty donors' levels were 0.15 eV from measured ones on average, but the seven deeper than 0.1 eV were 0.4 off and the worst 1.4; formation energies were 0.5 eV off for Schottky and Frenkel pairs, nearly all in halides, and a like calculation of neutral oxygen vacancies was 0.8 eV off."}}, "run_times": {"this_property": ["Our DFT code, r²SCAN single point, 2 runs (4 atoms): 7 s (108 k-points) and 9 s (450 k-points) on 4 vCPUs (AMD EPYC).", "Our DFT code, r²SCAN single point with band energies, 2 runs (4 atoms, 108 k-points): 6 s (bands at 3 k-points) and 8 s (bands at 69 k-points) on 4 vCPUs (AMD EPYC).", "Our DFT code, HSE06 single point (4 atoms, 108 k-points): 12 s on 16 vCPUs (Intel Xeon).", "Our DFT code, r²SCAN single point with band energies (4 atoms, 240 k-points, bands at 4 k-points): 10 s on 4 vCPUs (Intel Xeon).", "Our DFT code, r²SCAN DFPT Γ-point phonons, permittivity and Born charges with their ground state (4 atoms, 196 k-points, further k-points of its own for the field's response): 58 s on 4 vCPUs (Intel Xeon).", "pydefect, finite-size charge corrections, 14 runs: 2 to 3 s each on 4 vCPUs (AMD EPYC), summing to 33 s.", "Its runs, timed or not, include those on the perfect crystal, and any on an element, but not those behind its hull of competing phases."]}}